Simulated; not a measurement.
{"formula": "Ba2P2TeO9", "space_group": "P-1", "property": "point defect", "of": {"defect": "F on O's site", "site": ["O", "2i", 0.0366, 0.7083, 0.3494]}, "method": {"name": "r²SCAN supercell at one k-point, searched from several starting structures in PBEsol, corrected for its size, and set against HSE06's band edges", "program": "VASP 6.6.1, with our DFT code for the band edges and the permittivity, and pydefect 0.10.1 for the correction"}, "notes": ["The remaining notes are on the crystal's structure and ground state.", "The gap in r²SCAN is typically 20 to 30% too narrow, by our tests."], "caution": "Some of these results are doubtful; see the notes after them.", "values": {"host_band_gap_eV": 5.16, "stable_charges": [1], "further_charges_may_be_stable": true, "transition_levels": [], "formation_energy_with_fermi_level_at_valence_band_top_eV": {"+1": -1.85}, "formation_energy_with_fermi_level_in_mid_gap_eV": 0.73, "growth_for_these_energies": {"favours_the_defect": "most", "chemical_potentials_from_elements_at_0_K_eV": {"F": -2.89, "O": -1.62}, "in_equilibrium_with": ["elemental Te", "solid BaTe₂F₁₀ from the Materials Project", "solid P₂Te₄O₁₃ from the Materials Project", "solid BaPO₃F from the Materials Project"]}}, "structure": {"cell": {"a": 6.955, "b": 7.407, "c": 8.934, "alpha": 76.84, "beta": 80.1, "gamma": 75.66}, "sites": [["Ba", "2i", 0.1027, 0.3834, 0.2434], ["Ba", "2i", 0.3673, 0.8052, 0.4173], ["P", "2i", 0.1381, 0.1213, 0.6463], ["P", "2i", 0.3775, 0.5193, 0.8172], ["Te", "2i", 0.3525, 0.8883, 0.9555], ["O", "2i", 0.0366, 0.7083, 0.3494], ["O", "2i", 0.0687, 0.9352, 0.6745], ["O", "2i", 0.199, 0.5261, 0.94], ["O", "2i", 0.2767, 0.1104, 0.7763], ["O", "2i", 0.2799, 0.149, 0.4942], ["O", "2i", 0.3302, 0.5211, 0.6568], ["O", "2i", 0.3792, 0.0726, 0.0998], ["O", "2i", 0.4476, 0.6544, 0.1439], ["O", "2i", 0.4688, 0.6999, 0.8051]], "relaxed_in": "r²SCAN", "starting_structure": "a calculated one from the Materials Project"}, "ground_state": {"method": "r²SCAN", "program": "our DFT code", "energy_above_hull_meV_per_atom": 0, "magnetic_order": "none"}, "notes_on_the_results": {"notes": ["Charges from +1 to −1 were calculated, in a supercell of 84 atoms whose images lie 10.3 Å apart. There, at one mean-value k-point, away from Γ, VASP relaxed twelve defect structures with PBEsol, and then, with r²SCAN, the best at each charge that the defect held. A relaxation stops, often at its first step in the second functional, once it is predicted to gain under 4 meV more in the first or 8 meV in the second, and that gain is counted. One that runs out of steps may have up to 50 meV left. The size correction (after Kumagai and Oba) uses a static permittivity of 8.0 to 15.3 by axis. Of three sites it is on the one that is lowest at a charge of +1, by 0.23 and 0.58 eV in PBEsol. Its other charges were started only there, and on another site its levels may differ. Of the nine sites that O has, only three were calculated.", "Aligned by the mean electrostatic potential, HSE06's valence-band top lies 0.75 eV below r²SCAN's, and its conduction-band bottom 0.31 eV above r²SCAN's, whose gap is 4.10 eV with the supercell's settings. These values leave out spin–orbit coupling, which narrows the ground state's gap by 0.03 eV. Unless it is said below, a deep level stays put while those edges move, so its depth changes by that edge's shift.", "At a charge of +1, it has 1 P at 1.62 Å, where O had 1 P at 1.52 Å. At a charge of −1, it has 1 P at 1.62 Å, where O had 1 P at 1.52 Å, and 2 O atoms have moved 0.8 Å off their sites.", "The following capture's numbers are only for information, and aren't settled, since the energy of one of its two charges isn't. At a charge of −1 the defect can capture a hole from the valence-band top, which frees 3.00 eV. The atoms then move, by 11.2 amu^½ Å in mass-weighted distance, and give 1.18 eV to phonons, so the emission peaks at 1.82 eV. Of that relaxation, 0.33 eV is the correction for the cell's size, mostly for the ions' polarisation beyond it. The motion and its forces are only those within the cell. By the forces that set off that motion, the phonons' mean energy is 49 meV, and so the Huang–Rhys factor is 24. That makes the band 0.57 eV wide at half its height in the cold, and 0.66 eV at 300 K. The two states' parabolas cross 0.71 eV up, which is the classical barrier to capture without light. Any error in HSE06's gap passes into these energies. This capture is at the level (0/−1), 3.00 eV above the valence-band top and 2.16 eV below the conduction-band bottom. That isn't among the levels above, since the state at a charge of 0 misses being stable by 0.45 eV where it comes nearest. In that state, with one unpaired electron and 55% of the atoms' spin on one Te, it has 1 P at 1.62 Å, where O had 1 P at 1.52 Å.", "At a charge of −1, but for the move of the conduction-band bottom to HSE06's, electrons are bound hardly more deeply than in the perfect crystal, if at all, and may lie on the host. So that charge isn't counted. Whether a charge more negative than +1 is stable isn't known, since that turns on an energy that this method can't give.", "These numbers aren't settled, and are only for information. With the Fermi level at the valence-band top, the formation energy came out at 2.04 eV at a charge of 0 and 5.05 eV at −1. Counted from the valence-band top, the runs put the level (+1/−1) at 3.45 eV.", "F₂ and O₂ are taken as no richer than at 1000 K and 1 bar, and all else is at 0 K. With the Fermi level less than 1.85 eV above the valence-band top its energy is below zero, so it would form until it had pushed the Fermi level back.", "Only the nearest neighbours are listed, so longer bonds may be left out. HSE06 often makes so wide a gap too narrow, by a few tenths of an eV or, in the widest, by over 2 eV, so levels may lie further from one edge or both than is given, and one just inside the true gap may be missed. The edges' error also passes into the formation energies of charged states, and of those with a shallow or localised carrier."], "on_the_method": {"known_error": "Twenty donors' levels were 0.15 eV from measured ones on average, but the seven deeper than 0.1 eV were 0.4 off and the worst 1.4; formation energies were 0.5 eV off for Schottky and Frenkel pairs, nearly all in halides, and a like calculation of neutral oxygen vacancies was 0.8 eV off."}}, "run_times": {"this_property": ["Our DFT code, r²SCAN single point (28 atoms, 24 k-points): 24 s on 4 vCPUs (AMD EPYC).", "Our DFT code, HSE06 single point with band energies (28 atoms, 18 k-points, bands at 3 k-points): 4.6 min on 16 vCPUs (AMD EPYC).", "Our DFT code, r²SCAN single point with band energies (28 atoms, 48 k-points, bands at 4 k-points): 13 s on 16 vCPUs (AMD EPYC).", "Our DFT code, r²SCAN DFPT Γ-point phonons, permittivity and Born charges with their ground state (28 atoms, 24 k-points, further k-points of its own for the field's response): 83 s on 16 vCPUs (AMD EPYC).", "pydefect, finite-size charge corrections, 12 runs: 2 to 3 s each on 4 vCPUs (AMD EPYC), summing to 30 s.", "Its runs, timed or not, include those on the perfect crystal, and any on an element, but not those behind its hull of competing phases."]}}